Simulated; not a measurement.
{"formula": "TiCrGaC", "space_group": "P-6m2", "property": "electric field gradients and quadrupole couplings", "method": {"name": "r²SCAN", "program": "dft", "known_error": "In our tests on 74 crystals, none a known magnet or with a U, 83 quadrupole couplings lay typically 10% from the measured ones, but small ones can be far off, and in four salts with nearly degenerate d orbitals Fe's Mössbauer splittings were mostly 1.6 to 3 times too large."}, "notes": ["The gradients are for atoms at rest. Vzz is the tensor's principal value of largest size. A coupling is the size of eQVzz/h, for the isotope's tabulated quadrupole moment Q (Stone, IAEA, INDC(NDS)-0833, 2021). A site's number counts its element's sites in the structure's order.", "The gradients are those of the magnetic state, whose order, uneven filling of the orbitals or slight distortion can give a site a gradient or an asymmetry that the structure's symmetry forbids. Where it makes a site's atoms differ, the largest is given. An NQR line leaves out the hyperfine field of that order, which would split it.", "The remaining notes are on the crystal's structure and ground state.", "r²SCAN puts the magnetic metals Cr, Fe and Co too low in energy beside many of their compounds, so one that has been made can seem unstable, most of all where that element is among its competing phases.", "r²SCAN can give a metal moments that are too large, or that the real one lacks, and can choose the wrong order."], "caution": "Some of these results are doubtful; see the notes after them.", "values": {"sites": {"Ti": {"Vzz_1e21_V_per_m2": 2.3, "asymmetry": 0.0, "isotope": "49Ti", "quadrupole_coupling_size_MHz": 13.7, "highest_NQR_line_MHz": 2.95}, "Cr": {"Vzz_1e21_V_per_m2": 0.99, "asymmetry": 0.0, "isotope": "53Cr", "quadrupole_coupling_size_MHz": 3.59, "highest_NQR_line_MHz": 1.8}, "Ga1": {"Vzz_1e21_V_per_m2": -15.7, "asymmetry": 0.0, "Vzz_axis": "along c", "isotope": "69Ga", "quadrupole_coupling_size_MHz": 65.1, "highest_NQR_line_MHz": 32.5}, "Ga2": {"Vzz_1e21_V_per_m2": -14.8, "asymmetry": 0.0, "Vzz_axis": "along c", "isotope": "69Ga", "quadrupole_coupling_size_MHz": 61.1, "highest_NQR_line_MHz": 30.5}, "C": {"Vzz_1e21_V_per_m2": 0.17, "asymmetry": 0.0}}}, "structure": {"cell": {"a": 3.008, "c": 12.914}, "sites": [["Ti", "2g", 0, 0, 0.3303], ["Cr", "2h", "1/3", "2/3", 0.1617], ["Ga", "1a", 0, 0, 0], ["Ga", "1d", "1/3", "2/3", 0.5], ["C", "2i", "2/3", "1/3", 0.2378]], "relaxed_in": "r²SCAN", "starting_structure": "a calculated one from the Open Quantum Materials Database"}, "ground_state": {"method": "r²SCAN", "program": "dft", "energy_above_hull_meV_per_atom": 73, "magnetic_order": "ferromagnetic", "kind_of_order_is_decided_in_this_method": false}, "notes_on_the_results": {"notes": ["By Löwdin's projections, Ga1's p orbital along the axis of Vzz holds 1.02 electrons, and the two across it 0.61 each on average; Ga2's p orbital along the axis of Vzz holds 1.07 electrons, and the two across it 0.67 each on average. These counts move charge from anions to cations, so they compare only between sites with like neighbours, and to about 0.03 electron. In our tests such counts followed large changes of a gradient, but not always those of about 10%.", "At Ti, Cr and C, a coarser mesh of k-points may change the gradient by up to a quarter, or by 0.04 × 10²¹ V/m² where it is small.", "The remaining notes are on the crystal's structure and ground state.", "The magnetic order is undecided, since the lowest states are too close to rank with confidence."]}, "run_times": {"this_property": ["r²SCAN single point with electric field gradients, 2 runs (8 atoms, spin-polarised): 25 s (2,205 k-points) and 93 s (5,103 k-points) on 16 vCPUs.", "r²SCAN single point (8 atoms, 1,024 k-points, spin-polarised): 2.4 min on 4 vCPUs (Intel Xeon).", "Together these used 41 vCPU-minutes."]}}